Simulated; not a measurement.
{"formula": "Cs3Er2Br9", "space_group": "R-3c", "property": "Bader charges", "method": {"name": "r²SCAN+rVV10, with Bader's analysis of the density", "program": "our DFT code", "known_error": "In our tests on ten compounds of lanthanides with 4f in the core, our DFT code's charge on the lanthanide was 0.03 to 0.08 e higher than VASP's, and no other element's differed by more."}, "notes": ["A Bader charge is not an oxidation state: in a salt it's usually smaller, and in an alloy it also counts how the atoms share the space.", "Our own script averages the atoms' charges, and gives any maximum of the density on a bond between two like atoms of a non-metal or metalloid to those atoms.", "The remaining notes are on the crystal's structure and ground state.", "Er is calculated as trivalent, with its 4f electrons held in the core, so their moment and levels are left out. Its PAW file is pslibrary's, regenerated with an added f projector that was set by agreement with VASP.", "The gap in r²SCAN+rVV10 is usually too narrow, but the 4f levels that are left out, above all Pr's and Tb's, can really lie inside a wide gap, and make the real one narrower still."], "caution": "The crystal's structure or ground state is in some doubt; see the notes after the results.", "structure": {"cell": {"a": 13.442, "c": 19.081}, "sites": [["Cs", "18e", 0.3384, 0, 0.25], ["Er", "12c", 0, 0, 0.1501], ["Br", "18e", 0.8413, 0, 0.25], ["Br", "36f", 0.0058, 0.1786, 0.415]], "relaxed_in": "r²SCAN+rVV10", "starting_structure": "a measured one from the Crystallography Open Database"}, "values": {"mean_charges_e": {"Cs": 0.87, "Er": 2.0, "Br": -0.73}, "mean_basin_volumes_Å3": {"Cs": 38.8, "Er": 15.1, "Br": 39.0}}, "ground_state": {"method": "r²SCAN+rVV10", "program": "our DFT code", "energy_above_hull_meV_per_atom": 0, "magnetic_order_without_4f_moments": "none"}, "notes_on_the_results": {"notes": ["The remaining notes are on the crystal's structure and ground state.", "Learned potentials relaxed some other structures of this formula and put them higher, and DFT didn't calculate them, so one may still be lower."]}, "run_times": {"this_property": ["Our DFT code, r²SCAN+rVV10 single point with Bader charges (28 atoms, 50 k-points): 24 s on 16 vCPUs (AMD EPYC)."]}}